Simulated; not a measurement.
{"formula": "Co5Si", "space_group": "Cmmm", "property": "orbital make-up of the electronic states", "method": {"name": "r²SCAN, with Löwdin's projections of the states", "program": "our DFT code", "known_error": "In our tests on 61 crystals, our DFT code and VASP agreed within 0.05 eV on a centre and 1 point on a share nine times in ten, but another choice of orbitals often changes a share by 10 to 60% of itself, and typically moves a centre by 0.1 eV, or by 0.3 for an early metal's d and 0.7 for a metal's p."}, "notes": ["Our DFT code projects the states on free atoms' orbitals, made orthogonal by Löwdin's method, and our own script averages over energy, so counts and shares are approximate.", "A shell's centre is the mean energy of the middle 80% of its filled states, over all its element's atoms, and its marks are the means around their 10% and 90% points. Its count includes its share of the bonds, so a formally empty shell has one too.", "Energies are from the Fermi level, and states are counted down to −12 eV, or −17 for Si 3p. A shell may have gaps between its marks, so its centre is a mean and needn't be a level. Weight in a distant band can pull a mark far out, and the centre too.", "Densities of states are of both spins, and are converged to about 5%, except beside narrow peaks and in dips. Those at the Fermi level are averaged over about 0.1 eV, so beside a steep edge they take in its tail.", "The rest of the states lies in shells that aren't named, such as most elements' outer s, or in no orbital, as between the atoms. Most metals' empty p shells aren't projected on, so their neighbours' counts and shares take in part of that weight.", "The remaining notes are on the crystal's structure and ground state.", "r²SCAN puts the magnetic metals Cr, Fe and Co too low in energy beside many of their compounds, so one that has been made can seem unstable, most of all where that element is among its competing phases.", "r²SCAN can give a metal moments that are too large, or that the real one lacks, and can choose the wrong order."], "caution": "The crystal's structure or ground state is in some doubt; see the notes after the results.", "structure": {"cell": {"a": 2.793, "b": 11.865, "c": 3.928}, "sites": [["Co", "2a", 0, 0, 0], ["Co", "4i", 0, 0.3311, 0], ["Co", "4j", 0, 0.1619, 0.5], ["Si", "2c", 0.5, 0, 0.5]], "relaxed_in": "r²SCAN", "starting_structure": "a calculated one from the Alexandria database"}, "values": {"filled_shells": {"Co 3d": {"electrons_per_atom": 7.8, "centre_eV": -3.08, "lower_mark_eV": -5.3, "upper_mark_eV": -1.1}, "Si 3p": {"electrons_per_atom": 3.2, "centre_eV": -5.24, "lower_mark_eV": -8.4, "upper_mark_eV": -1.8}}, "states_at_the_fermi_level_per_eV_per_atom": 0.7, "mean_states_per_eV_per_atom_in_ranges_from_the_fermi_level": {"−1.5 to 0 eV": 0.73, "−0.3 to 0 eV": 0.69, "0 to 0.3 eV": 0.77, "0 to 1.5 eV": 1.0}, "shares_at_the_fermi_level_percent": {"Co 3d": 87, "Si 3p": 4, "the rest": 9}, "states_at_the_fermi_level_per_eV_per_atom_of_its_element": {"Co 3d": 0.73, "Si 3p": 0.19}}, "ground_state": {"method": "r²SCAN", "program": "our DFT code", "energy_above_hull_meV_per_atom": 23, "magnetic_order": "ferromagnetic"}, "notes_on_the_results": {"notes": ["Within 1.5 eV of the Fermi level the density of states, per eV and atom and averaged over about 0.1 eV, is highest (1.44) at +0.80 eV. It stays above half of that from +0.08 to +1.43 eV. Within 1.5 eV of the Fermi level it is lowest (0.50) at −0.85 eV.", "The remaining notes are on the crystal's structure and ground state.", "The crystal's relaxation moved far from the starting structure.", "The crystal's relaxation began in space group Amm2 with 6 atoms in the primitive cell, and ended within 0.03 Å of the higher symmetry of space group Cmmm."]}, "run_times": {"this_property": ["Our DFT code, r²SCAN single point with density of states (6 atoms, 1,521 k-points, 9,792-point k-mesh for the density of states, spin-polarised): 65 s on 16 vCPUs (AMD EPYC)."]}}